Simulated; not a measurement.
{"formula": "SrNb6O16", "space_group": "Amm2", "property": "Seebeck coefficient against doping and temperature", "of": {"carriers": "holes"}, "method": {"name": "Boltzmann equation at a constant relaxation time, on r²SCAN's bands with spin–orbit coupling", "program": "The DFT code and BoltzTraP2 26.3.1", "known_error": "In our only tests with gaps over 1 eV in r²SCAN, on three oxides and TiCoSb, whose gaps reach 2.2 eV, it fell short of all 14 measured coefficients, typically by a third. Our checks add no k-points between the lines that a note describes, so a value can occasionally be off by several times what they show, above all where many bands cross near an edge, as in a supercell."}, "notes": ["Each mass is that of one parabolic band with as many holes and the same conductivity or Seebeck coefficient.", "The values without an axis are for grains of all orientations side by side.", "While one sign of carrier conducts, the coefficient depends on how the relaxation time changes with energy, and not on its length. The second set of values has scattering in proportion to the density of states, which in doped crystals missed measurements by more, nearly always falling short, and sometimes had the wrong sign.", "Doping only moves the Fermi level in the static crystal's bands, which is crude at 10²¹ per cm³. Phonon drag and polarons are left out, and whether the crystal can be so doped or so heated isn't calculated.", "The remaining notes are on the crystal's structure and ground state.", "The gap in r²SCAN is typically 20 to 30% too narrow, by our tests."], "caution": "Some of these results are doubtful; see the notes after them.", "structure": {"cell": {"a": 3.862, "b": 10.36, "c": 14.839}, "sites": [["Sr", "2a", 0, 0, -0.0004], ["Nb", "2b", 0.5, 0, 0.1915], ["Nb", "2b", 0.5, 0, 0.4052], ["Nb", "4e", 0.5, 0.1817, 0.8369], ["Nb", "4e", 0.5, 0.1869, 0.5837], ["O", "2a", 0, 0, 0.1748], ["O", "2a", 0, 0, 0.396], ["O", "2b", 0.5, 0, 0.5417], ["O", "2b", 0.5, 0, 0.8864], ["O", "4d", 0, 0.1716, 0.8601], ["O", "4d", 0, 0.1861, 0.5863], ["O", "4e", 0.5, 0.1242, 0.288], ["O", "4e", 0.5, 0.1277, 0.0845], ["O", "4e", 0.5, 0.1483, 0.7145], ["O", "4e", 0.5, 0.1926, 0.4452]], "relaxed_in": "r²SCAN", "starting_structure": "a calculated one from the Materials Project"}, "values": {"net_doping_per_cm3": [1e+18, 1e+19, 1e+20, 1e+21], "seebeck_coefficient_microvolt_per_K": {"300 K": [660, 461, 263, 72], "600 K": [724, 526, 328, 142], "900 K": [773, 575, 377, 188]}, "seebeck_coefficient_with_scattering_by_density_of_states_microvolt_per_K": {"300 K": [662, 464, 267, 67], "600 K": [708, 510, 311, 107], "900 K": [740, 542, 343, 146]}, "seebeck_coefficient_by_axis_microvolt_per_K": {"a": {"300 K": [667, 468, 270, 80], "600 K": [734, 535, 338, 149], "900 K": [781, 583, 385, 194]}, "b": {"300 K": [658, 459, 259, 37], "600 K": [693, 495, 295, 94], "900 K": [732, 533, 335, 144]}, "c": {"300 K": [618, 419, 220, 18], "600 K": [674, 475, 277, 98], "900 K": [726, 528, 331, 151]}}, "conductivity_over_relaxation_time_1e18_per_ohm_m_s": {"300 K": [0.0096, 0.096, 0.95, 8.6], "600 K": [0.0088, 0.088, 0.87, 8.2], "900 K": [0.0082, 0.082, 0.82, 7.8]}, "conductivity_over_relaxation_time_by_axis_1e18_per_ohm_m_s": {"a": {"300 K": [0.022, 0.22, 2.2, 21], "600 K": [0.021, 0.21, 2.1, 21], "900 K": [0.021, 0.21, 2.1, 20]}, "b": {"300 K": [0.0034, 0.034, 0.34, 2.7], "600 K": [0.0027, 0.027, 0.27, 2.1], "900 K": [0.0021, 0.021, 0.21, 1.7]}, "c": {"300 K": [0.0037, 0.037, 0.35, 1.8], "600 K": [0.0023, 0.023, 0.22, 1.5], "900 K": [0.0017, 0.017, 0.17, 1.3]}}, "fermi_level_below_the_valence_band_top_eV": {"300 K": [-0.14, -0.08, -0.02, 0.09], "600 K": [-0.33, -0.21, -0.09, 0.07], "900 K": [-0.53, -0.35, -0.17, 0.04]}, "conductivity_mass_in_electron_masses": {"300 K": [2.9, 3.0, 3.0, 3.3], "600 K": [3.2, 3.2, 3.2, 3.4], "900 K": [3.4, 3.4, 3.4, 3.6]}, "seebeck_mass_in_electron_masses": {"300 K": [3.6, 3.6, 3.5, 2.5], "600 K": [3.0, 3.0, 3.0, 2.8], "900 K": [2.9, 2.9, 2.9, 2.9]}, "highest_power_factor_over_relaxation_time_1e10_W_per_m_K2_s": {"300 K": 7.9, "600 K": 16, "900 K": 28}, "doping_at_that_power_factor_per_cm3": {"300 K": 3e+20, "600 K": 9e+20, "900 K": 1e+21}, "seebeck_coefficient_at_that_power_factor_microvolt_per_K": {"300 K": 177, "600 K": 147, "900 K": 188}, "gap_of_these_bands_eV": 2.19}, "ground_state": {"method": "r²SCAN", "program": "dft", "energy_above_hull_meV_per_atom": 19, "magnetic_order": "none"}, "notes_on_the_results": {"notes": ["The bands have a gap of 2.19 eV, against a gap of 2.19 eV without spin–orbit coupling.", "Within 0.3 eV of their top, the valence bands have maxima at the zone-boundary point k = (0.5, 0, 1) (one valley), at a point near k = (0.5, 0, 0.33) (2 valleys, 0.16 eV lower), at the zone-boundary point k = (0.5, 0.5, 0.5) (one valley, 0.17 eV lower) and at the zone-boundary point k = (0.5, 0, 0) (one valley, 0.22 eV lower). Here k is in the reciprocal axes of the conventional cell. Valleys with a barrier of under 15 meV between them count as one. Where two bands cross, the interpolation can make the crossing look like a valley.", "The sums count the calculated bands' states within 1.2 eV of the band edges, with BoltzTraP2's limit on the Fermi function's argument (fd._FD_XMAX) set to 60. For the second set, our script finds the mean squared velocity at each energy in bins of 0.005 meV, on up to eight randomly shifted k-meshes.", "BoltzTraP2 interpolated the bands from 904 k-points that symmetry leaves distinct, and misses further points near the edges by about 1 meV. The crystal's lattice planes lie up to 8.5 Å apart, so each k-point near a band edge was put on a line of 16 across the zone, at right angles to those planes. As a check, the sums were repeated with lines of half as many, with other random shifts. That changes the given tables of Seebeck coefficients and conductivities by 3% or less, with a coefficient's size taken as at least 86 μV/K and at most 500.", "The highest power factor is sought among the dopings of 10¹⁷ to 10²¹ per cm³ that give the coefficient the carriers' own sign, and leave the Fermi level within 0.5 eV of the gap. At 900 K it is still rising at one of those limits."]}, "run_times": {"this_property": ["r²SCAN+SOC single point with band energies, 7 runs (23 atoms, 40 k-points): from 30 s (bands at 33 k-points) to 11 min (bands at 157 k-points) on 16 vCPUs, summing to 28 min.", "BoltzTraP2, band interpolation and Boltzmann transport, 2 runs (23 atoms, 36 bands): 57 s (416 irreducible k-points) and 66 s (904 irreducible k-points) on 4 vCPUs (AMD EPYC).", "BoltzTraP2, band interpolation and search for valleys (23 atoms, 36 bands, 279 irreducible k-points): 3 s on 4 vCPUs (AMD EPYC).", "Together these used 7.6 vCPU-hours."]}}